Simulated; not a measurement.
{"formula": "MnNiRuAl", "space_group": "F-43m", "property": "magnetic moments under pressure", "method": {"name": "r²SCAN, from cells of slightly less and more volume with the shape and atoms relaxed, at 0 K", "program": "dft", "known_error": "In our tests of r²SCAN on three strongly magnetic metals, the net moment's fall with pressure was within 12% of the measured one in two of them, but three times too small in YFe₂, and in 29 crystals whose d ln m/d ln V was 1 or more, another meta-GGA found no magnetic order in half, and typically differed by a factor of two in the rest."}, "notes": ["The remaining notes are on the crystal's structure and ground state.", "r²SCAN can give a metal moments that are too large, or that the real one lacks, and can choose the wrong order."], "values": {"log_moment_slope_with_log_volume": 0.5, "hydrostatic_bulk_modulus_GPa": 190}, "structure": {"cell": {"a": 5.875}, "sites": [["Mn", "4a", 0, 0, 0], ["Ni", "4c", 0.25, 0.25, 0.25], ["Ru", "4d", 0.75, 0.75, 0.75], ["Al", "4b", 0.5, 0.5, 0.5]], "relaxed_in": "r²SCAN", "starting_structure": "a calculated one from the Open Quantum Materials Database"}, "ground_state": {"method": "r²SCAN", "program": "dft", "energy_above_hull_meV_per_atom": 41, "magnetic_order": "ferromagnetic"}, "notes_on_the_results": {"notes": ["With 2% less and more volume (steps of 0.02 in ln V), and the shape and atoms relaxed, in the same magnetic order, the pressure changes by +4.00 and −3.62 GPa, which is a bulk modulus of 190 GPa.", "The integral of the spin density's size, which is 1.20 μB per atom, changes by −0.98% when squeezed and by +1.02% when stretched, so d ln m/d ln V is 0.50. The net moment changes by −0.017 and +0.020 μB per formula unit."]}, "run_times": {"this_property": ["r²SCAN relaxation in a fixed cell, 3 runs (4 atoms, 16×16×16 k-mesh, spin-polarised, 1 step): 5 to 11 s each on 16 vCPUs, summing to 21 s."]}}